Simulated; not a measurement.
{"formula": "CsCuFeF6", "space_group": "P1", "property": "relaxed structure and formation energy", "method": {"name": "r²SCAN+U (U = 2.5 eV on Fe)", "program": "dft", "known_error": "On oxides and halides with a U in our tests, it missed measured formation enthalpies by 0.03 eV per atom and volumes by 1% on average. Its competing phases and elements may have used any of our builds. Put on one zero, their energies agreed within 0.13 meV per atom in nine of ten, but about one magnetic run in fifty ended in another state."}, "notes": ["A learned potential took the relaxation's first steps, and DFT finished it. No distortion of lower symmetry was looked for, except any that an order of spins or orbitals brings, so the crystal may be unstable against one.", "The hull is built from a list of measured and predicted phases of these elements, in the same method. Most of those were relaxed by a learned potential and then loosely by DFT, which in a few left the potential's cell as it was.", "The energies of the metals with a U, and of O₂, F₂ and Cl₂, each have a shift that is fitted to measured formation enthalpies.", "In our tests on fluorides of Cr and Co, the method favoured the metal's higher valence by about 0.2 eV per metal atom, which bears on the energy above the hull.", "A label such as Cs1 counts that element's sites, in the structure's order.", "The formation energy is relative to bcc Cs, fcc Cu, Fe's fitted energy and F₂'s fitted energy.", "Its gap is called direct or indirect in the zone of the magnetic cell, which is twice as large as the crystal's primitive cell and folds its bands.", "r²SCAN+U can choose the wrong magnetic order, or give one to a crystal that really has none."], "caution": "Some of these results are doubtful; see the notes after them.", "structure": {"cell": {"a": 7.097, "b": 7.317, "c": 7.374, "alpha": 92.21, "beta": 117.95, "gamma": 118.06}, "sites": [["Cs", "1a", 0, 0, 0], ["Cs", "1a", 0.4981, 0.7308, 0.2691], ["Cu", "1a", 0.2495, 0.3631, 0.6362], ["Cu", "1a", 0.7474, 0.3629, 0.6361], ["Fe", "1a", 0.2484, 0.8624, 0.6363], ["Fe", "1a", 0.7483, 0.3628, 0.1362], ["F", "1a", 0.0027, 0.7086, 0.7044], ["F", "1a", 0.1236, 0.0533, 0.5662], ["F", "1a", 0.3753, 0.6737, 0.7073], ["F", "1a", 0.4956, 0.0178, 0.5694], ["F", "1a", 0.4977, 0.0521, 0.9442], ["F", "1a", 0.4985, 0.4285, 0.5685], ["F", "1a", 0.5032, 0.4322, 0.9837], ["F", "1a", 0.62, 0.2868, 0.3219], ["F", "1a", 0.8791, 0.4397, 0.9512], ["F", "1a", 0.992, 0.2921, 0.2878], ["F", "1a", 0.9979, 0.3013, 0.6985], ["F", "1a", 0.9987, 0.6739, 0.3282]], "relaxed_in": "r²SCAN+U (U = 2.5 eV on Fe)", "before_relaxation": {"source": "a calculated one from the Materials Project", "space_group": "Imma", "cell": {"a": 7.312, "b": 7.534, "c": 10.627}, "sites": [["Cs", "4e", 0, 0.25, 0.6225], ["Cu", "4c", 0.25, 0.25, 0.25], ["Fe", "4a", 0, 0, 0], ["F", "4e", 0, 0.25, 0.3178], ["F", "4e", 0, 0.25, 0.9348], ["F", "16j", 0.1919, 0.0504, 0.1212]]}}, "values": {"formation_energy_eV_per_atom": -2.525, "energy_above_hull_meV_per_atom": 0, "band_gap_eV": 1.08, "gap_is_direct": true, "least_direct_gap_eV": 1.08, "density_g_per_cm3": 4.32, "volume_Å3_per_atom": 15.64, "magnetic_order": "antiferromagnetic", "kind_of_order_is_decided_in_this_method": true, "net_moment_μB_per_formula_unit": 0.0, "dimensions_of_bonding": 3, "is_polar": false, "nearest_neighbours_Å": {"Cu–F": 1.89, "Fe–F": 1.89, "Cs–F": 2.99}, "neighbours": {"Cs1": "14 F at 2.99 to 3.80 Å [2 more F at 3.82 to 3.83 Å]", "Cs2": "16 F at 3.00 to 3.83 Å [2 more F at 3.89 to 3.93 Å]", "Cu1": "6 F (4 at 1.91 to 1.95 and 2 at 2.19 Å) [CuF₆ octahedron, uneven bonds, angles 85 to 96°]", "Cu2": "6 F (2 at 1.89, 2 at 1.99 and 2 at 2.16 Å) [CuF₆ octahedron, uneven bonds, angles 85 to 95°]", "Fe1 and Fe2": "6 F at 1.89 to 1.98 Å [FeF₆ octahedron]", "F1, F4, F7 and F10": "1 Fe at 1.89 Å, 1 Cu at 2.16 to 2.19 Å (Fe–F–Cu 132 to 133°) and 2 Cs (1 at 2.99 to 3.01 and 1 at 3.55 to 3.60 Å)", "F2, F3, F8 and F9": "1 Cu at 1.94 to 1.99 Å, 1 Fe at 1.94 to 1.95 Å (Cu–F–Fe 139 to 140°) and 1 Cs at 3.24 to 3.27 Å", "F5": "2 Fe at 1.97 and 1.98 Å (143° apart) and 1 Cs at 3.42 Å", "F6 and F11": "2 Cu at 1.89 to 1.91 Å (137 to 140° apart) and 1 Cs at 3.18 to 3.19 Å", "F12": "2 Fe at 1.97 and 1.98 Å (143° apart) and 3 Cs (1 at 3.46 and 2 at 3.60 Å)"}, "shortest_distances_of_other_pairs_Å": {"Cu–Cu": 3.53, "Cu–Fe": 3.66, "Fe–Fe": 3.75}, "lowest_mixture_of_other_formulas": [{"formula": "CsFeF4", "space_group": "P4/nmm", "share_of_atoms": 0.667, "formation_energy_eV_per_atom": -2.847, "structure_is_from": "the Materials Project"}, {"formula": "CuF2", "space_group": "P2_1/c", "share_of_atoms": 0.333, "formation_energy_eV_per_atom": -1.847, "structure_is_from": "the Materials Project"}], "energy_above_that_mixture_meV_per_atom": -11}, "notes_on_the_results": {"notes": ["The crystal's structure is within 0.1 Å of space group C2/c.", "The crystal's relaxation began in space group Imma with 18 atoms in the primitive cell, and didn't keep that symmetry.", "Through its 6 F, each Cu shares corners with 2 Cu (Cu–F–Cu 137 to 140°) and 4 Fe. Through its 6 F, each Fe shares corners with 4 Cu and 2 Fe (Fe–F–Fe 143°). That count leaves out Cs.", "Another structure of this formula, one from the Materials Project in space group Imma, lies 2 meV per atom above the crystal, which counts as a tie, and has nearly the same volume.", "Occupations of the d shells' natural orbitals, out of 1 for each spin, with U = 2.5 eV on Fe: Fe2, majority 0.99 × 5 and minority 0.22, 0.18, 0.09, 0.08, 0.07; Fe1, majority 0.99 × 5 and minority 0.22, 0.19, 0.09 × 2, 0.07.", "The crystal has moments on Cu, which has no U, and in our tests on such compounds the gap in r²SCAN+U was typically a third of HSE06's."]}, "run_times": {"relaxation_and_ground_state": ["r²SCAN+U single point, 6 runs (18 atoms): from 21 s (4×4×4 k-mesh, spin-polarised, light settings) to 36 s (72 k-points, spin-polarised, light settings) on 4 vCPUs (Intel Xeon), summing to 2.9 min.", "r²SCAN+U single point, 15 runs (spin-polarised): from 14 s (18 atoms, 72 k-points, light settings) to 84 s (72 atoms, 16 k-points, light settings) on 16 vCPUs, summing to 9.1 min.", "r²SCAN+U relaxation, 2 runs (spin-polarised): 15 s (18 atoms, 72 k-points, 5 steps) and 3.5 min (36 atoms, 32 k-points, 9 steps) on 16 vCPUs (Intel Xeon).", "r²SCAN+U single point with band energies, 2 runs (36 atoms, 75 k-points, spin-polarised): 2.3 min (bands at 7 k-points) and 5.4 min (bands at 90 k-points) on 16 vCPUs (Intel Xeon).", "Together these used 5.7 vCPU-hours."]}}